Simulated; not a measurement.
{"formula": "Hf3SnO8", "space_group": "P2", "property": "point defect", "of": {"defect": "F on O's site", "site": ["O", "2e", 0.2752, 0.2105, 0.8249]}, "method": {"name": "r²SCAN supercell at one k-point, searched from several starting structures in PBEsol, relaxed in VASP, given its energies by single points in our DFT code, corrected for its size, and set against HSE06's band edges", "program": "VASP 6.6.1 for the supercells' structures, with our DFT code for their energies, our DFT code for the band edges and the permittivity, and pydefect 0.10.1 for the correction", "known_error": "Twenty donors' levels were 0.15 eV from measured ones on average, but the seven deeper than 0.1 eV were 0.4 off and the worst 1.4; formation energies were 0.5 eV off for Schottky and Frenkel pairs, nearly all in halides, and a like calculation of neutral oxygen vacancies was 0.8 eV off. All those tests but the oxygen vacancies' had VASP's energies for the supercells, and not our DFT code's. The cells weren't relaxed again in our DFT code, which would usually change the energies only slightly. A capture's relaxation and emission peak are more sensitive to that."}, "notes": ["The remaining notes are on the crystal's structure and ground state.", "The gap in r²SCAN is typically 20 to 30% too narrow, by our tests."], "caution": "Some of these results are doubtful; see the notes after them.", "values": {"host_band_gap_eV": 5.51, "stable_charges": [1, -1], "transition_levels": [{"charges": "+1/-1", "above_valence_band_eV": 4.43, "below_conduction_band_eV": 1.07}], "formation_energy_with_fermi_level_at_valence_band_top_eV": {"+1": -2.95, "0": 1.76, "-1": 5.92}, "formation_energy_with_fermi_level_in_mid_gap_eV": -0.19, "growth_for_these_energies": {"favours_the_defect": "most", "chemical_potentials_from_elements_at_0_K_eV": {"F": -3.63, "O": -2.8}, "in_equilibrium_with": ["the phases into which the crystal would decompose, in its place", "elemental Sn", "solid HfO₂ from the Materials Project", "solid SnO₂ from the Materials Project", "solid HfSnF₆ (structure by analogy)"]}, "capture_of_a_carrier": {"charge_before": -1, "captures": "hole", "zero_phonon_line_eV": 4.16, "relaxation_energy_eV": 1.27, "mean_phonon_energy_meV": 62, "huang_rhys_factor": 20.3, "classical_barrier_to_nonradiative_capture_eV": 1.65, "emission_peak_if_radiative_eV": 2.89, "emission_width_at_300_K_eV": 0.72}}, "structure": {"cell": {"a": 4.882, "b": 5.728, "c": 5.217, "beta": 90.51}, "sites": [["Hf", "1a", 0, 0, 0], ["Hf", "1b", 0, 0.6424, 0.5], ["Hf", "1c", 0.5, 0.4998, 0], ["Sn", "1d", 0.5, 0.1474, 0.5], ["O", "2e", 0.2208, 0.7115, 0.83], ["O", "2e", 0.231, 0.9239, 0.329], ["O", "2e", 0.2729, 0.4225, 0.3251], ["O", "2e", 0.2752, 0.2105, 0.8249]], "relaxed_in": "r²SCAN", "starting_structure": "a calculated one from the Materials Project"}, "ground_state": {"method": "r²SCAN", "program": "our DFT code", "energy_above_hull_meV_per_atom": 34, "magnetic_order": "none"}, "notes_on_the_results": {"notes": ["Charges from +1 to −1 were calculated, in a supercell of 96 atoms whose images lie 11.3 Å apart. There, at one mean-value k-point, away from Γ, VASP relaxed 13 defect structures with PBEsol, and then, with r²SCAN, the best at each charge that the defect held. A relaxation stops, often at its first step in the second functional, once it is predicted to gain under 4 meV more in the first or 8 meV in the second, and that gain is counted. One that runs out of steps may have up to 50 meV left. The size correction (after Kumagai and Oba) uses a static permittivity of 17 to 21 by axis. Of three sites it is on the one that is lowest at a charge of +1, by 0.01 and 0.03 eV in PBEsol. Its other charges were started only there, and on another site its levels may differ. Of the four sites that O has, only three were calculated.", "Aligned by the mean electrostatic potential, HSE06's valence-band top lies 0.75 eV below r²SCAN's, and its conduction-band bottom 0.34 eV above r²SCAN's, whose gap is 4.41 eV with the supercell's settings. These values leave out spin–orbit coupling, which hardly changes the ground state's gap. Unless it is said below, a deep level stays put while those edges move, so its depth changes by that edge's shift.", "The formation energies and levels are from single points in our DFT code with r²SCAN, at the same k-point, on the structures that VASP relaxed: the perfect cell's and the defect's at charges of +1, 0 and −1. The elements' energies are our DFT code's too, as the chemical potentials are. The structures, the spins, the orbitals that decide which states count and the relaxation that follows a capture are VASP's. So are r²SCAN's own gap and band edges above, and the energy by which the perfect crystal traps a carrier, which therefore compares only roughly with the energies here.", "The level (+1/−1) takes more than one electron at once (negative U), and there the charge 0 lies 0.28 eV higher.", "At a charge of +1, it has 2 Hf at 2.15 to 2.33 Å and 1 Sn at 2.23 Å, where O had 2 Hf at 2.03 to 2.18 Å and 1 Sn at 2.06 Å. At a charge of −1, it has 2 Hf at 2.03 to 2.17 Å, where O had 2 Hf at 2.03 to 2.18 Å and 1 Sn at 2.06 Å (of which 1 Sn is now 2.65 Å away), and lies 0.6 Å off the site.", "These energies put the crystal 34 meV per atom above its competing phases of other formulas, so it is taken as level with them, which narrows the chemical potentials' range or fixes them.", "At a charge of −1 the defect can capture a hole from the valence-band top, which frees 4.16 eV. The atoms then move, by 3.0 amu^½ Å in mass-weighted distance, and give 1.27 eV to phonons, so the emission peaks at 2.89 eV. Of that relaxation, 0.31 eV is the correction for the cell's size, mostly for the ions' polarisation beyond it. The motion and its forces are only those within the cell. By the forces that set off that motion, the phonons' mean energy is 62 meV, and so the Huang–Rhys factor is 20. That makes the band 0.66 eV wide at half its height in the cold, and 0.72 eV at 300 K. The two states' parabolas cross 1.7 eV up, which is the classical barrier to capture without light. Any error in HSE06's gap passes into these energies. This capture is at the level (0/−1), 4.16 eV above the valence-band top and 1.35 eV below the conduction-band bottom. That isn't among the levels above, since the state at a charge of 0 misses being stable by 0.28 eV where it comes nearest. In that state, with one unpaired electron and 45% of the atoms' spin on one Sn, it has 2 Hf at 2.07 to 2.22 Å and 1 Sn at 2.51 Å, where O had 2 Hf at 2.03 to 2.18 Å and 1 Sn at 2.06 Å, and lies 0.3 Å off the site. Stiff modes rule the phonons' mean energy, so the Huang–Rhys factor is a lower bound. The hole is taken from its band's edge, though by this method it first traps itself in this crystal, by 0.74 eV, which would lower the zero-phonon line by as much. In our tests in GaN, this method's emission peaks were 0.15 to 0.9 eV too low.", "F₂ and O₂ are taken as no richer than at 1000 K and 1 bar, and all else is at 0 K. With the Fermi level less than 2.95 eV above the valence-band top its energy is below zero, so it would form until it had pushed the Fermi level back.", "Only the nearest neighbours are listed, so longer bonds may be left out. HSE06 often makes so wide a gap too narrow, by a few tenths of an eV or, in the widest, by over 2 eV, so levels may lie further from one edge or both than is given, and one just inside the true gap may be missed. The edges' error also passes into the formation energies of charged states, and of those with a shallow or localised carrier."]}, "run_times": {"this_property": ["Our DFT code, r²SCAN single point, 5 runs: from 16 s (12 atoms, 72 k-points) to 2.3 min (96 atoms, 1 k-point, spin-polarised) on 4 vCPUs (Intel Xeon), summing to 5.8 min.", "Our DFT code, HSE06 single point with band energies (12 atoms, 36 k-points, bands at 2 k-points): 48 s on 16 vCPUs (AMD EPYC).", "Our DFT code, r²SCAN single point with band energies (12 atoms, 128 k-points, bands at 4 k-points): 18 s on 4 vCPUs (Intel Xeon 6975P-C).", "Our DFT code, r²SCAN DFPT Γ-point phonons, permittivity and Born charges with their ground state (12 atoms, 72 k-points, further k-points of its own for the field's response): 28 s on 16 vCPUs (AMD EPYC).", "pydefect, finite-size charge corrections, 13 runs: 2 s each on 4 vCPUs (Intel Xeon), summing to 26 s.", "Its runs, timed or not, include those on the perfect crystal, and any on an element, but not those behind its hull of competing phases."]}}